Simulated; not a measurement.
{"formula": "LiAg4Cl5", "space_group": "P3m1", "property": "effective masses", "method": {"name": "r²SCAN+rVV10 without spin–orbit coupling or phonons, as the bare bands' conductivity masses, averaged over each edge's carriers at 300 K", "program": "The DFT code and BoltzTraP2 26.3.1"}, "notes": ["A carrier's mass is the harmonic mean over directions.", "The distance to the next band is the least at one k-point, among the states within 0.1 eV of the edge.", "A density-of-states mass gives the effective density of states at 300 K, and can lie under the conductivity mass where a band isn't parabolic.", "Spin–orbit coupling splits a degenerate valence top, and can make the holes' density-of-states mass lighter.", "Values are capped at 50 mₑ. A heavier mass is only rough, and the interpolation's noise can make it far too light.", "The remaining notes are on the crystal's structure and ground state.", "r²SCAN+rVV10 puts Cu's and Ag's filled d levels too high, so such a compound's gap is typically 1 to 2 eV too narrow, and can close."], "caution": "Some of these results are doubtful; see the notes after them.", "values": {"electron_mass_mₑ": 0.63, "electron_masses_by_direction_mₑ": {"in the ab plane": 0.42, "along c": 42}, "electron_density_of_states_mass_mₑ": 0.58, "effective_density_of_conduction_states_at_300_K_per_cm3": 1.1e+19, "conduction_bottom_at": "Γ", "distance_to_the_next_conduction_band_eV": 0.45, "hole_mass_mₑ": 7.0, "hole_masses_by_direction_mₑ": {"in the ab plane": 4.7, "along c": "over 50"}, "hole_density_of_states_mass_mₑ": 4.7, "effective_density_of_valence_states_at_300_K_per_cm3": 2.5e+20, "valence_top_at": "Γ", "distance_to_the_next_valence_band_eV": 0.0}, "structure": {"cell": {"a": 3.957, "c": 35.94}, "sites": [["Li", "1a", 0, 0, 0], ["Li", "1a", 0, 0, 0.1889], ["Ag", "1a", 0, 0, 0.383], ["Ag", "1a", 0, 0, 0.5904], ["Ag", "1a", 0, 0, 0.7978], ["Ag", "1b", "1/3", "2/3", 0.0901], ["Ag", "1b", "1/3", "2/3", 0.279], ["Ag", "1b", "1/3", "2/3", 0.4867], ["Ag", "1b", "1/3", "2/3", 0.6941], ["Ag", "1b", "1/3", "2/3", 0.9015], ["Cl", "1a", 0, 0, 0.1247], ["Cl", "1a", 0, 0, 0.3134], ["Cl", "1a", 0, 0, 0.5208], ["Cl", "1a", 0, 0, 0.7282], ["Cl", "1a", 0, 0, 0.9358], ["Cl", "1b", "1/3", "2/3", 0.0205], ["Cl", "1b", "1/3", "2/3", 0.2094], ["Cl", "1b", "1/3", "2/3", 0.4171], ["Cl", "1b", "1/3", "2/3", 0.6245], ["Cl", "1b", "1/3", "2/3", 0.832]], "relaxed_in": "r²SCAN+rVV10", "starting_structure": "a calculated one from the Alexandria database"}, "ground_state": {"method": "r²SCAN+rVV10", "program": "dft", "energy_above_hull_meV_per_atom": 80, "magnetic_order": "none"}, "notes_on_the_results": {"notes": ["Holes, whose edge lies at Γ: 4.70 mₑ in the ab plane and 42000 along c, with a harmonic mean of 7.05. Their density-of-states mass, with all bands and valleys, is 4.69 mₑ. Two bands meet at the edge, to within 5 meV.", "The gap of these bands, 1.41 eV, is well under HSE06's with spin–orbit coupling, 2.45, so their edges may be other states than the real ones, or have other shapes."], "on_the_method": {"known_error": "We have no test on bands as narrow as its holes', whose masses depend strongly on the functional, and whose real carriers often hop as small polarons."}}, "run_times": {"this_property": ["r²SCAN+rVV10 single point with band energies, 5 runs (20 atoms, 36 k-points): from 18 s (bands at 19 k-points) to 75 s (bands at 320 k-points) on 16 vCPUs (Intel Xeon), summing to 3.3 min.", "r²SCAN+rVV10 single point with band energies (20 atoms, 36 k-points, bands at 1 k-point): 22 s on 4 vCPUs (Intel Xeon).", "BoltzTraP2, band interpolation and Boltzmann transport (20 atoms, 9 bands, 89 irreducible k-points): 4 s on 4 vCPUs (Intel Xeon).", "Together these used 55 vCPU-minutes."]}}